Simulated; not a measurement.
{"formula": "C6H4CuN4O2", "space_group": "P2_12_12_1", "property": "relaxed structure and formation energy", "method": {"name": "r²SCAN+rVV10", "program": "dft", "known_error": "On molecular and organic crystals with hydrogen in our tests, none with a Hubbard U, it put 14 formation energies 0.1 eV per atom below their measured enthalpies, and made volumes 5% too small, on average. Its competing phases and elements may have used any of our builds. Put on one zero, their energies agreed within 0.13 meV per atom in nine of ten, but about one magnetic run in fifty ended in another state."}, "notes": ["The hull is built from a list of measured and predicted phases of these elements, in the same method. Most of those were relaxed by a learned potential and then loosely by DFT, which in a few left the potential's cell as it was.", "In our tests the cohesive energies of 22 transition metals missed by 0.4 eV per atom on average, and a compound carries its elements' errors in proportion.", "The formation energy leaves out zero-point energy, which matters with so much hydrogen.", "An organic compound can lie far above the hull and still keep, since its bonds change only over high barriers.", "The groups are judged by their atoms' distances, and leave out bonds to metals.", "A label such as C1 counts that element's sites, in the structure's order.", "The formation energy is relative to fcc Cu, graphite, O₂ molecules, N₂ molecules and H₂ molecules.", "Our list of phases has no other structure of this formula, so none was compared.", "r²SCAN makes azides too stable beside N₂. In our tests without dispersion, 11 metal azides all came out below their measured formation enthalpies (Gray and Waddington, 1956, Proc. R. Soc. Lond. A 235, 106), by 0.5 to 1.1 eV for each N₃ group. So an azide can seem stable though the real one would release energy by giving off N₂.", "r²SCAN binds monovalent Cu in oxides too weakly against divalent Cu and the metal, by about 0.1 eV for each Cu atom in our test against measurement. So it makes Cu₂O unstable against CuO and Cu, though the real one is stable.", "Without a U, the gap in r²SCAN+rVV10 of a compound with moments on an open d shell can be several times too narrow.", "r²SCAN+rVV10 can choose the wrong magnetic order, or give one to a crystal that really has none."], "caution": "Some of these results are doubtful; see the notes after them.", "values": {"formation_energy_eV_per_atom": -0.095, "energy_above_hull_meV_per_atom": 315, "cohesive_energy_eV_per_atom": 5.07, "band_gap_eV": 1.15, "gap_is_direct": true, "least_direct_gap_eV": 1.15, "density_g_per_cm3": 2.09, "volume_Å3_per_atom": 10.63, "magnetic_order": "ferromagnetic", "kind_of_order_is_decided_in_this_method": false, "net_moment_μB_per_formula_unit": 1.0, "covalent_groups_of_non_metals_per_formula_unit": {"C6H4NO2": 1, "N3": 1}, "dimensions_of_bonding": 3, "is_polar": false, "nearest_neighbours_Å": {"C–H": 1.08, "N–N": 1.15, "C–O": 1.26, "C–N": 1.34, "C–C": 1.39, "Cu–O": 1.95}, "neighbours": {"Cu": "2 O at 1.95 and 1.97 Å and 3 N (1 at 2.00, 1 at 2.01 and 1 at 2.17 Å) [2 more N at 2.78 to 2.81 Å]", "C1 and C4": "1 H at 1.08 Å, 1 N at 1.34 Å and 1 C at 1.39 Å (N–C–C 123°)", "C2": "3 C (2 at 1.39 and 1 at 1.50 Å)", "C3": "2 O at 1.26 Å (127° apart) and 1 C at 1.50 Å", "C5 and C6": "1 H at 1.08 Å and 2 C at 1.39 Å (C–C–C 119°)", "O1 and O2": "1 C at 1.26 Å and 1 Cu at 1.95 to 1.97 Å (C–O–Cu 127 to 133°)", "N1": "1 N at 1.20 Å and 2 Cu at 2.00 and 2.01 Å", "N2": "2 N at 1.15 and 1.20 Å (178° apart)", "N3": "2 C at 1.34 Å (118° apart) and 1 Cu at 2.17 Å", "N4": "1 N at 1.15 Å", "H1, H2, H3 and H4": "1 C at 1.08 Å"}, "shortest_distances_of_other_pairs_Å": {"Cu–Cu": 3.26}, "lowest_mixture_of_other_formulas": [{"formula": "C", "share_of_atoms": 0.309}, {"formula": "NH4HCO3", "space_group": "Pccn", "share_of_atoms": 0.294, "formation_energy_eV_per_atom": -0.965, "structure_is_from": "the Materials Project"}, {"formula": "N2", "space_group": "P4_2/mnm", "share_of_atoms": 0.176, "formation_energy_eV_per_atom": -0.047, "structure_is_from": "the Materials Project"}, {"formula": "NH4CH2O2N", "space_group": "Ibam", "share_of_atoms": 0.162, "formation_energy_eV_per_atom": -0.731, "structure_is_from": "the Materials Project"}, {"formula": "Cu", "share_of_atoms": 0.059}], "energy_above_that_mixture_meV_per_atom": 315}, "measured": ["Measured at 294 K: a = 6.407 Å, b = 9.701 Å and c = 12.398 Å (Liu et al., Inorganic chemistry, 2007; COD 4339778). The relaxed volume is 6.2% smaller. In the measured cell, the relaxed fractional coordinates put every atom but H within 0.20 Å of its measured place, and every H within 0.27 Å. A measured place of H is often rough, above all where it was found with X-rays, which hardly see H and put it too near the atom that it is bonded to.", "Measured: volume 11.33 Å³/atom (294 K, diffraction)."], "structure": {"cell": {"a": 6.194, "b": 9.421, "c": 12.386}, "sites": [["Cu", "4a", 0.1851, 0.199, 0.4876], ["C", "4a", 0.0083, 0.5447, 0.489], ["C", "4a", 0.052, 0.6114, 0.702], ["C", "4a", 0.065, 0.6465, 0.8196], ["C", "4a", 0.1061, 0.0189, 0.8354], ["C", "4a", 0.1698, 0.6386, 0.5192], ["C", "4a", 0.1949, 0.6705, 0.6278], ["O", "4a", 0.0945, 0.1111, 0.6229], ["O", "4a", 0.2327, 0.7109, 0.8501], ["N", "4a", 0.1121, 0.6785, 0.0731], ["N", "4a", 0.1326, 0.6703, 0.1697], ["N", "4a", 0.1253, 0.984, 0.9395], ["N", "4a", 0.1549, 0.6596, 0.2611], ["H", "4a", -0.0134, 0.5141, 0.4054], ["H", "4a", 0.2177, 0.9696, 0.7795], ["H", "4a", 0.177, 0.2602, 0.1556], ["H", "4a", 0.2248, 0.3171, 0.9582]], "relaxed_in": "r²SCAN+rVV10", "before_relaxation": {"source": "a measured one from the Crystallography Open Database", "space_group": "P2_12_12_1", "cell": {"a": 6.407, "b": 9.701, "c": 12.398}, "sites": [["Cu", "4a", 0.2002, 0.2019, 0.4885], ["C", "4a", 0.0127, 0.5408, 0.4915], ["C", "4a", 0.0432, 0.6133, 0.702], ["C", "4a", 0.0517, 0.6523, 0.8201], ["C", "4a", 0.1048, 0.0221, 0.8351], ["C", "4a", 0.1647, 0.6336, 0.5217], ["C", "4a", 0.1823, 0.6687, 0.6289], ["O", "4a", 0.1064, 0.1211, 0.6248], ["O", "4a", 0.2103, 0.7134, 0.8507], ["N", "4a", 0.0874, 0.6898, 0.0722], ["N", "4a", 0.1104, 0.6726, 0.1681], ["N", "4a", 0.1184, 0.9832, 0.9393], ["N", "4a", 0.1345, 0.654, 0.2575], ["H", "4a", 0.0016, 0.5175, 0.419], ["H", "4a", 0.1998, 0.9856, 0.7861], ["H", "4a", 0.2136, 0.2712, 0.1517], ["H", "4a", 0.2462, 0.3282, 0.9705]]}}, "notes_on_the_results": {"notes": ["DFT reaches this structure both by itself and after a learned potential has taken the relaxation's first steps. No distortion of lower symmetry was looked for, except any that an order of spins or orbitals brings, so the crystal may be unstable against one.", "Its volume ends 6% smaller than in the measured structure from which it began.", "Through its 2 O and 3 N, Cu shares corners with 2 Cu (Cu–N–Cu 109°). That count leaves out C.", "The magnetic order is undecided, since the lowest states are too close to rank with confidence.", "The band gap is direct, at Γ. Both edges of the gap belong to the minority spin."]}, "run_times": {"relaxation_and_ground_state": ["The learned potential PET-MAD, first guess at the structure, which DFT may not use (68 atoms): 37 s on 4 vCPUs (AMD EPYC).", "r²SCAN+rVV10 single point, 18 runs: from 11 s (68 atoms, 12 k-points, light settings) to 67 s (68 atoms, 48 k-points, spin-polarised) on 16 vCPUs (AMD EPYC), summing to 7.7 min.", "r²SCAN+rVV10 relaxation, 2 runs (68 atoms, 12 k-points, spin-polarised): 45 s (9 steps) and 62 s (12 steps) on 16 vCPUs (AMD EPYC).", "r²SCAN+rVV10 single point with band energies, 2 runs (68 atoms, 48 k-points, spin-polarised): 58 s (bands at 11 k-points) and 1.8 min (bands at 55 k-points) on 16 vCPUs (AMD EPYC).", "Together these used 3.3 vCPU-hours."]}}